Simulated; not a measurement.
{"material": "RhAl", "space_group": "Pm-3m (221)", "method": "Plane-wave PAW DFT in our DFT code, on a perfect, fully ordered crystal, which may really be disordered, or stable only at another pressure or temperature. The main method, r²SCAN, relaxed it at 0 K within its space group, and searched its primitive cell for a lower electronic or magnetic state. Its Fermi surface is in r²SCAN, PBEsol, LAK (the meta-GGA of Lebeda, Aschebrock and Kümmel), HSE06 and r²SCAN with spin–orbit coupling, all from that structure and any moments, with no further search. Spin–orbit coupling is left out unless it's named. The interpolated bands were cut into sheets at a row of energies, for a thermal mean at 295 K, and Chambers's formula was summed over the electrons' semiclassical orbits on them, without magnetic breakdown. Except in any section on phonons, the scattering isn't calculated. Every state is assumed to have either the same mean free path λ or the same relaxation time, whose size then cancels from the weak-field Hall coefficient.", "definitions": "The Hall tensor R is that of E = (R B) × J, and is negative for electrons. Its mean is a third of its trace. The Hall density is 1/|eR|, from that mean, and counts the carriers only for a single round pocket. ρλ is the resistivity times an equal path, and its mean is that of the mean conductivity. The Hall mobility is the size of the mean R over the mean resistivity, so in an anisotropic metal it mixes directions. It's left out where the anisotropy is extreme, or puts it above the mobility for every choice of axes. The ballistic conductance is per area of the named plane. x lies along a, y in the plane of a and b, and z at right angles to both.", "tests": "Our tests, as shares of a Hall tensor's largest component (or of 0.5e-10 m³/C, if that is more), for assumed scattering: in the main method, finer meshes and sheets moved about 4,000 metals' tensors at 0 K by a median 0.3%, about one in 100 by over 10%, and the worst by 56%. Our own sum over the triangles stands in for the orbits where the usual sheets failed, where ρλ differs over tenfold between directions, or where the tensors at 0 and 295 K lie very far apart. In PBEsol, VASP with BoltzTraP2 repeated 131 cells of up to 8 atoms within a median 2.5% for equal paths and 5% for equal times, though a tenth were over about 20% off, and the worst 73%. The finer settings moved the mean transverse magnetoresistance at 100 T nm by a median 0.3% of itself and up to 20%, where it's over 0.001%. HSE06's k-mesh is twice as coarse as the others', and neither it nor the phonons' meshes were tested.", "lab_check": "Our Hall coefficients missed their lab check, which was fixed beforehand for equal paths. In 15 nonmagnetic compounds at room temperature, two of them silicides and none an aluminide, the main method's differed from the measured ones by a median 59%, with one sign wrong, and 5 of 14 elements' signs were wrong too. For equal times the compounds' differed by 57%, with no sign wrong. With the phonons' own scattering they differed by 39%, with no sign wrong, in the 14 that gave a value. Most of the measurements are of films or were read off figures, and three doubtful ones were left out. Other studies of three of our worst misses, which we looked for only afterwards, differ from those used by up to tenfold and lie nearer to ours, so these figures may overstate our errors up to twofold.", "series": ["Crystals in Pm-3m with 1 Al and 1 X in the primitive cell: Hall coefficients", "Crystals in Pm-3m with 1 Rh and 1 X in the primitive cell: Hall coefficients"], "doubts": ["Some of these results are doubtful; see the notes after them."], "with_the_phonons'_scattering": {"method": "The linearised Boltzmann equation was solved at 295 K, at each functional's own 0 K lattice and without spin–orbit coupling, with harmonic phonons and their couplings from density-functional perturbation theory. It leaves out thermal expansion, anharmonicity, defects and all other scattering. The mean free path is ρλ over the resistivity, averaged over three axes.", "by_method": {"r²SCAN": {"Hall_coefficient_1e-10_m3_C": 2.39, "resistivity_uohm_cm": 4.1, "mean_free_path_nm": 42.3, "Hall_mobility_cm2_V_s": 58.0, "cell_lengths_A": [2.979, 2.979, 2.979]}, "PBEsol": {"Hall_coefficient_1e-10_m3_C": 2.15, "resistivity_uohm_cm": 4.24, "mean_free_path_nm": 39.9, "Hall_mobility_cm2_V_s": 51.0, "cell_lengths_A": [2.972, 2.972, 2.972]}, "RPBE": {"Hall_coefficient_1e-10_m3_C": 2.28, "resistivity_uohm_cm": 4.89, "mean_free_path_nm": 34.9, "Hall_mobility_cm2_V_s": 47.0, "cell_lengths_A": [3.02, 3.02, 3.02]}}, "the_resistivity's_lab_check": "This method missed its lab check. At room temperature the main method differed from the measured phonon-limited resistivities of 10 compounds by a factor of 1.6 on average (7 too low). Studies of one compound can differ by 70%. It differed from 16 less certain values, most of which include defects' resistance, by a factor of 1.9 on average (15 too low)."}, "Hall_coefficient_at_295_K_for_assumed_scattering_1e-10_m3_C": {"r²SCAN": {"equal_mean_free_paths": -2.04, "equal_relaxation_times": 1.13}, "PBEsol": {"equal_mean_free_paths": -1.99, "equal_relaxation_times": 1.07}, "LAK": {"equal_mean_free_paths": -2.16, "equal_relaxation_times": 1.23}, "HSE06": {"equal_mean_free_paths": -2.28, "equal_relaxation_times": 0.923}, "r²SCAN with spin–orbit coupling": {"equal_mean_free_paths": -2.03, "equal_relaxation_times": 1.18}}, "its_mean_for_equal_paths": {"sign": "All 5 methods with a value have it negative, though they share that assumption.", "range_across_methods_1e-10_m3_C": 0.29, "as_percent_of_their_mean_size": 14.0, "equal_times_give_the_opposite_sign_in": ["r²SCAN", "PBEsol", "LAK", "HSE06", "r²SCAN with spin–orbit coupling"]}, "by_band_in_r²SCAN_for_equal_paths": {"about": "The bands near the Fermi level, upwards in energy, but for those with next to no part. Two that a screw axis sticks together on a face of the zone count as one.", "bands": [{"percent_of_the_conductivity": 44.5, "part_of_the_mean_Hall_coefficient_1e-10_m3_C": 2.16}, {"percent_of_the_conductivity": 55.5, "part_of_the_mean_Hall_coefficient_1e-10_m3_C": -4.2}]}, "magnetoresistance": {"about": "The rise of the resistivity in a field, in % and to no finer than 0.001, for equal paths. It depends only on the field times the path. A mean is over fields and currents along x, y and z. These values have no lab check.", "transverse_mean": {"r²SCAN": {"100 T nm": 0.73, "1000 T nm": 27.0}, "PBEsol": {"100 T nm": 0.75, "1000 T nm": 28.0}, "LAK": {"100 T nm": 0.67, "1000 T nm": 26.0}, "HSE06": {"100 T nm": 0.68, "1000 T nm": 26.0}, "r²SCAN with spin–orbit coupling": {"100 T nm": 0.69, "1000 T nm": 27.0}}, "longitudinal_mean": {"r²SCAN": {"100 T nm": 0.084, "1000 T nm": 1.6}, "PBEsol": {"100 T nm": 0.087, "1000 T nm": 1.7}, "LAK": {"100 T nm": 0.077, "1000 T nm": 1.6}, "HSE06": {"100 T nm": 0.077, "1000 T nm": 1.5}, "r²SCAN with spin–orbit coupling": {"100 T nm": 0.1, "1000 T nm": 2.0}}}, "Fermi_surface": {"r²SCAN": {"rho_lambda_1e-16_ohm_m2": 17.3, "mean_speed_1e5_m_s": 8.76, "ballistic_conductance_1e15_S_m2": {"(001)": 0.47, "(110)": 0.413, "(111)": 0.42}}, "PBEsol": {"rho_lambda_1e-16_ohm_m2": 17.0, "mean_speed_1e5_m_s": 8.34, "ballistic_conductance_1e15_S_m2": {"(001)": 0.48, "(110)": 0.422, "(111)": 0.429}}, "LAK": {"rho_lambda_1e-16_ohm_m2": 17.9, "mean_speed_1e5_m_s": 8.73, "ballistic_conductance_1e15_S_m2": {"(001)": 0.453, "(110)": 0.399, "(111)": 0.406}}, "HSE06": {"rho_lambda_1e-16_ohm_m2": 18.5, "mean_speed_1e5_m_s": 9.98, "ballistic_conductance_1e15_S_m2": {"(001)": 0.437, "(110)": 0.387, "(111)": 0.392}}, "r²SCAN with spin–orbit coupling": {"rho_lambda_1e-16_ohm_m2": 17.4, "mean_speed_1e5_m_s": 8.64, "ballistic_conductance_1e15_S_m2": {"(001)": 0.465, "(110)": 0.411, "(111)": 0.418}}}, "at_0_K": {"Hall_coefficient_1e-10_m3_C": {"r²SCAN": {"equal_mean_free_paths": -2.04, "equal_relaxation_times": 1.12}}, "largest_change_of_a_component_with_finer_meshes_and_sheets_in_r²SCAN": {"equal_mean_free_paths": {"1e-10_m3_C": 0.001, "percent_of_the_largest_component": 0.1}, "equal_relaxation_times": {"1e-10_m3_C": 0.001, "percent_of_the_largest_component": 0.1}}}, "copper_calculated_likewise": {"Hall_coefficient_at_295_K_1e-10_m3_C": {"with_the_phonons'_scattering": {"r²SCAN": -0.399, "PBEsol": -0.389, "RPBE": -0.477}, "equal_mean_free_paths": {"r²SCAN": -0.357, "PBEsol": -0.358, "LAK": -0.35, "HSE06": -0.375}, "equal_relaxation_times": {"r²SCAN": -0.452, "PBEsol": -0.453, "LAK": -0.444, "HSE06": -0.472}}, "transverse_magnetoresistance_at_100_T_nm_percent": {"r²SCAN": 0.027, "PBEsol": 0.027, "LAK": 0.027, "HSE06": 0.028}}, "structure_in_r²SCAN": {"conventional_cell": {"lengths_A": [2.9785, 2.9785, 2.9785], "angles_deg": [90.0, 90.0, 90.0]}, "primitive_vectors_A": [[2.9785, 0.0, 0.0], [0.0, 2.9785, 0.0], [0.0, 0.0, 2.9785]], "fractional_sites": [["Rh", 0.0, 0.0, 0.0], ["Al", 0.5, 0.5, 0.5]]}, "notes_on_the_results": {"doubts": ["The mean Hall coefficient's sign depends on the scattering: r²SCAN's for equal paths is the opposite of that for equal times and the phonons' own scattering in r²SCAN, PBEsol and RPBE, and so may be wrong."]}, "run_times": ["r²SCAN relaxation of the crystal, with a search for lower electronic states, in our DFT code (2 atoms): 14 s on 16 vCPUs (AMD EPYC).", "r²SCAN Fermi sheets at 295 K, with their orbits in a magnetic field, in our DFT code (2 atoms): 28 s on 16 vCPUs (Intel Xeon).", "r²SCAN Fermi sheets at 0 K, with their orbits in a magnetic field, in our DFT code, 2 runs (2 atoms): 6 to 12 s each on 16 vCPUs (AMD EPYC, Intel Xeon).", "PBEsol Fermi sheets at 295 K, with their orbits in a magnetic field, in our DFT code (2 atoms): 22 s on 16 vCPUs (Intel Xeon).", "LAK Fermi sheets at 295 K, with their orbits in a magnetic field, in our DFT code (2 atoms): 21 s on 16 vCPUs (Intel Xeon).", "HSE06 Fermi sheets at 295 K, with their orbits in a magnetic field, in our DFT code (2 atoms): 14 s on 16 vCPUs (AMD EPYC).", "r²SCAN with spin–orbit coupling Fermi sheets at 295 K, with their orbits in a magnetic field, in our DFT code (2 atoms): 21 s on 16 vCPUs (AMD EPYC).", "r²SCAN phonons and their Hall coefficient, in our DFT code (2 atoms): 356 s on 32 vCPUs (AMD EPYC 9755).", "PBEsol relaxation of the crystal, with a search for lower electronic states, in our DFT code (2 atoms): 9 s on 32 vCPUs (AMD EPYC).", "PBEsol phonons and their Hall coefficient, in our DFT code (2 atoms): 320 s on 32 vCPUs (AMD EPYC 9755).", "RPBE relaxation of the crystal, with a search for lower electronic states, in our DFT code (2 atoms): 10 s on 32 vCPUs (AMD EPYC).", "RPBE phonons and their Hall coefficient, in our DFT code (2 atoms): 178 s on 32 vCPUs (AMD EPYC)."]}